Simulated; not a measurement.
{"formula": "LaMn2B6", "space_group": "Immm", "property": "magnetic moments under pressure", "method": {"name": "r²SCAN, from cells of slightly less and more volume with the shape and atoms relaxed, at 0 K", "program": "dft", "known_error": "In our tests of r²SCAN on three strongly magnetic metals, the net moment's fall with pressure was within 12% of the measured one in two of them, but three times too small in YFe₂, and in 29 crystals whose d ln m/d ln V was 1 or more, another meta-GGA found no magnetic order in half, and typically differed by a factor of two in the rest."}, "notes": ["The remaining notes are on the crystal's structure and ground state.", "r²SCAN can give a metal moments that are too large, or that the real one lacks, and can choose the wrong order."], "structure": {"cell": {"a": 3.137, "b": 6.652, "c": 8.338}, "sites": [["La", "2a", 0, 0, 0], ["Mn", "4j", 0.5, 0, 0.3436], ["B", "4h", 0, 0.1363, 0.5], ["B", "8l", 0, 0.2308, 0.3018]], "relaxed_in": "r²SCAN", "starting_structure": "a calculated one, made by putting other elements into a structure from the Materials Project or the Crystallography Open Database and relaxing it with the learned potential PET-OMat"}, "values": {"log_moment_slope_with_log_volume": 1.84, "hydrostatic_bulk_modulus_GPa": 191}, "ground_state": {"method": "r²SCAN", "program": "dft", "energy_above_hull_meV_per_atom": 30, "magnetic_order": "antiferromagnetic"}, "notes_on_the_results": {"notes": ["With 2% less and more volume (steps of 0.02 in ln V), and the shape and atoms relaxed, in the same magnetic order, the pressure changes by +3.97 and −3.65 GPa, which is a bulk modulus of 191 GPa. Each 1% of volume changes a by 0.33%, b by 0.40% and c by 0.28%.", "The integral of the spin density's size, which is 0.62 μB per atom, changes by −3.69% when squeezed and by +3.68% when stretched, so d ln m/d ln V is 1.84."]}, "run_times": {"this_property": ["r²SCAN relaxation in a fixed cell, 6 runs (18 atoms, 520 k-points, spin-polarised): from 18 s to 61 s (both of those: 3 steps) on 16 vCPUs, summing to 3.5 min."]}}